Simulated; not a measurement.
{"formula": "PuCm6O12", "space_group": "R-3", "property": "relaxed structure and formation energy", "method": {"name": "r²SCAN", "program": "dft", "known_error": "On compounds of Pa to Cm in our tests, with or without rVV10, it missed over 50 measured formation enthalpies by 0.07 to 0.08 eV per atom and 147 volumes by 2.2% on average."}, "notes": ["DFT took every step of the relaxation. No distortion of lower symmetry was looked for, except any that an order of spins or orbitals brings, so the crystal may be unstable against one.", "The hull is built from a list of measured and predicted phases of these elements, in the same method. Most of those were relaxed by a learned potential and then loosely by DFT, which in a few left the potential's cell as it was.", "In our tests the cohesive energies of Th to Cm missed by up to 1 eV per atom.", "The density takes Pu's mass number as 244.", "The density takes Cm's mass number as 247.", "The states at the Fermi level are averaged over about 0.1 eV.", "A label such as O1 counts that element's sites, in the structure's order.", "Our list of phases has no other structure of this formula, so none was compared.", "Nearly all the compounds of Cm from which the hull is built are copies of like elements' compounds, so a missing competing phase is likelier than usual.", "A partly filled 5f shell has several states in r²SCAN, and a calculation can end in one that is up to 0.1 eV per atom above the lowest, with another gap and another ranking of the magnetic orders.", "The moments on plutonium are the spins alone, without the orbital moment, which opposes the spin and is usually as large or larger. The real moments on plutonium, and their order, may be quite different, or they may vanish.", "r²SCAN can give a metal moments that are too large, or that the real one lacks, and can choose the wrong order."], "caution": "Some of these results are doubtful; see the notes after them.", "values": {"formation_energy_eV_per_atom": -3.422, "energy_above_hull_meV_per_atom": 0, "cohesive_energy_eV_per_atom": 6.58, "band_gap_eV": 0.0, "states_at_fermi_level_per_eV_per_atom": 0.39, "unenhanced_sommerfeld_coefficient_mJ_per_K2_per_mol_of_atoms": 0.93, "density_g_per_cm3": 11.06, "volume_Å3_per_atom": 15.16, "magnetic_order": "ferromagnetic", "kind_of_order_is_decided_in_this_method": false, "net_moment_μB_per_formula_unit": 44.0, "formation_energy_with_spin_orbit_eV_per_atom": -3.439, "band_gap_with_spin_orbit_eV": 0.0, "states_at_fermi_level_with_spin_orbit_per_eV_per_atom": 0.42, "dimensions_of_bonding": 3, "is_polar": false, "nearest_neighbours_Å": {"Pu–O": 2.15, "Cm–O": 2.28}, "neighbours": {"Pu": "6 O at 2.15 Å [PuO₆ octahedron, angles 82 to 98°]", "Cm": "7 O at 2.28 to 2.66 Å", "O1": "4 Cm at 2.28 to 2.42 Å", "O2": "1 Pu at 2.15 Å and 3 Cm (1 at 2.39, 1 at 2.40 and 1 at 2.66 Å)"}, "shortest_distances_of_other_pairs_Å": {"Cm–Cm": 3.72, "Pu–Cm": 3.72}, "lowest_mixture_of_other_formulas": null, "energy_above_that_mixture_meV_per_atom": null}, "structure": {"cell": {"a": 10.189, "c": 9.614}, "sites": [["Pu", "3a", 0, 0, 0], ["Cm", "18f", 0.0453, 0.2562, 0.6486], ["O", "18f", 0.0346, 0.2219, 0.3993], ["O", "18f", 0.0395, 0.2009, 0.8906]], "relaxed_in": "r²SCAN", "before_relaxation": {"source": "a guess, made by putting other elements into another crystal's structure, with its cell estimated from like compounds, by learned potentials and a fit to DFT's volumes", "space_group": "R-3", "cell": {"a": 10.196, "c": 9.703}, "sites": [["Pu", "3a", 0, 0, 0], ["Cm", "18f", 0.0414, 0.2536, 0.6424], ["O", "18f", 0.0337, 0.2233, 0.4008], ["O", "18f", 0.0392, 0.1925, 0.8898]]}}, "notes_on_the_results": {"notes": ["The values with spin–orbit coupling rest on a further run, with no atom moved and the spins started along c. All the others leave it out. With Pa to Cm we haven't tested the coupling's effect on the formation energy against measurement, and it can differ much between functionals and between programs. The coupling's change in the states at the Fermi level is only rough, above all near a band's edge, since its tetrahedra aren't corrected for the bands' curvature.", "Spin–orbit coupling's changes are from two runs, with it and without it. The run without it is a repeat from larger moments, since a first one ended in another state. The run without it has the ground state's energy to within 3 meV per atom, and no repeat with it ended clearly lower, though a few starts can't rule out a lower state.", "Through its 6 O, Pu shares edges with 6 Cm, and corners with 6 Cm. Through its 7 O, Cm shares edges with 1 Pu and 8 Cm, and corners with 1 Pu and 2 Cm.", "The formation energy is relative to distorted δ-Pu (not its usual form, antiferromagnetic in r²SCAN, unlike the real metal), antiferromagnetic distorted double hcp Cm and O₂ molecules.", "The relaxed crystal is itself among the listed phases, one built by analogy with a form of Sm₆PuO₁₂.", "Plutonium and curium have no stable isotopes, so this crystal is radioactive.", "The magnetic order is undecided, since the runs disagree on how the lowest states rank.", "The magnetic order is in doubt, since the runs that ranked the orders may have filled the orbitals differently.", "Its Fermi level lies about 0.1 eV below a gap of about 0.6 eV, with 1 hole between them for every 19 atoms. r²SCAN puts the filled 5f levels of plutonium too high and the empty ones too low, which can close a gap, and then makes its magnetic order unreliable. Such salts are usually insulators, so the real crystal may well have a gap."]}, "run_times": {"relaxation_and_ground_state": ["r²SCAN single point (19 atoms, 54 k-points, spin-polarised): 1.7 min on 4 vCPUs (Intel Xeon).", "r²SCAN single point, 46 runs (spin-polarised): from 12 s (19 atoms, 100 k-points, light settings) to 42 min (38 atoms, 216 k-points) on 16 vCPUs, summing to 4.6 h.", "r²SCAN single point, 14 runs (spin-polarised): from 7.4 min (38 atoms, 64 k-points, light settings) to 34 min (38 atoms, 162 k-points) on 32 vCPUs, summing to 4.8 h.", "r²SCAN relaxation, 8 runs (spin-polarised): from 3.6 min (38 atoms, 6×6×6 k-mesh, 2 steps) to 31 min (19 atoms, 162 k-points, 8 steps) on 16 vCPUs, summing to 1.9 h.", "r²SCAN relaxation, 6 runs (spin-polarised): from 27 min (38 atoms, 81 k-points, 5 steps) to 56 min (38 atoms, 84 k-points, 9 steps) on 32 vCPUs (Intel Xeon), summing to 4.1 h.", "r²SCAN single point, with its SCF unconverged (38 atoms, 6×6×6 k-mesh, spin-polarised): 38 min on 16 vCPUs (Intel Xeon).", "r²SCAN single point with band energies, 3 runs (19 atoms, 320 k-points, spin-polarised): from 2.8 min to 3.5 min (both of those: bands at 138 k-points) on 16 vCPUs, summing to 9.8 min.", "r²SCAN single point with density of states (19 atoms, 81 k-points, 648-point k-mesh for the density of states, spin-polarised): 88 s on 16 vCPUs (Intel Xeon).", "r²SCAN single point with density of states (19 atoms, 81 k-points, 648-point k-mesh for the density of states, spin-polarised): 21 min on 4 vCPUs (Intel Xeon).", "r²SCAN+SOC single point with density of states, 3 runs (19 atoms, 81 k-points, 648-point k-mesh for the density of states): 4.0 to 30 min each on 16 vCPUs, summing to 61 min.", "Together these used 417 vCPU-hours."]}}